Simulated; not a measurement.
{"material": "amorphous Zn₆₁Sn₃₂Al₇ oxide", "nominal_atomic_percent": {"Al": 2.97, "O": 57.54, "Sn": 13.59, "Zn": 25.9}, "how_its_cells_were_made": "The learned potential PET-MAD-S 1.6 cooled 6 melts of about 100 atoms (starting temperature 3300 to 3600 K) at 72 to 79 K/ps, with its pressure corrected to DFT's, to 45% of their starting temperature, and then to 300 K in a few ps. VASP, in r²SCAN+rVV10 without spin, then relaxed each glass's atoms and volume at 0 K. Springs kept the hot anions from pairing. So fast a quench leaves more disorder than a real glass has, and the composition may really crystallise or unmix.", "cells": 6, "density": {"method": "The volume that VASP's r²SCAN+rVV10 gave after the learned potential's quench.", "known_error": "It was 4% from the measured density (root mean square) in 45 oxide glasses and dense films.", "g_per_cm3": 5.91}, "thermal_conductivity": {"method": "Calculated by the harmonic theory of Allen and Feldman, in r²SCAN+rVV10 without spin, by our plane-wave PAW DFT code. That relaxed each cell's atoms again at its volume, to 0.003 eV/Å, and found its force constants by perturbation theory, at 500 eV and Γ. They were interpolated to 4×4×4 wavevectors, with the long-ranged forces of the Born charges. A mode's diffusivity sums its couplings to the others by the heat flux, and we gave that sum's delta function a Gaussian's standard deviation of 1 meV, which is four spacings of the lower half of the modes. The modes have Bose–Einstein statistics, and the structure is frozen at every temperature. Anharmonicity, the long free paths of sound waves, any electrons' heat and a film's interfaces are left out.", "known_error": "It usually reads low, and it failed its check on films. For about 55 bulk oxide glasses at room temperature, it gave a median 0.8 of the measured value, and 0.65 to 1.1 for eight in ten. About a quarter of those were measured as diffusivities, which we multiplied by our own heat capacities. For 19 oxide and nitride films the median was 0.8 too, but that range was 0.5 to 1.6, and it predicted the changes between one laboratory's films no better than assuming none. In–Zn and In–Ga–Zn oxides read 0.45 to 0.75, and no oxide of Hf or Zr could be checked. Other temperatures are nearly unchecked, and the cold values can be much lower still, as Si₃N₄'s was at 100 K.", "numerical_tests": "In tests on three to fourteen oxide cells each, other k-points, a higher cutoff or HSE06 moved the value at 300 K by under 2%. Twice the atoms moved Al₂O₃'s by 2%, and SiO₂'s by −1 ± 8%. VASP's force constants, with our own sum, agreed within 3% in two cells.", "cautions": ["Some of these results are doubtful; see the notes after them."], "at_300_k_w_per_m_k": 0.808, "its_standard_error_over_the_cells": 0.01, "by_cell_at_300_k_w_per_m_k": {"1": 0.842, "2": 0.774, "3": 0.824, "4": 0.803, "5": 0.797, "6": 0.809}, "thermal_diffusivity_at_300_k_mm2_per_s": 0.304, "by_temperature_w_per_m_k": {"100 K": 0.454, "150 K": 0.597, "200 K": 0.695, "250 K": 0.762, "300 K": 0.808, "400 K": 0.865, "500 K": 0.895, "600 K": 0.913}, "notes_on_the_results": {"cautions": ["In cell 4, the Bragg reflections are near or over our limit for a glass, so there may be some crystalline order."]}}, "minimum_thermal_conductivity": {"method": "Cahill and Pohl's formula, for comparison, with the speeds of sound from Voigt's averages of VASP's r²SCAN+rVV10 elastic constants. For those a learned potential proposed how the ions follow a strain.", "known_error": "For about 75 oxides and nitrides, the value at 300 K was a median 1.0 times the measured one, and 0.7 to 1.6 for eight in ten. Such cells' Young's moduli average about a fifth under the measured ones, so the speeds are probably a tenth low.", "longitudinal_and_transverse_speeds_km_per_s": [5.31, 2.64], "at_300_k_w_per_m_k": 0.98, "at_high_temperature_w_per_m_k": 1.1}, "thermodynamics": {"method": "Our harmonic sums over the same r²SCAN+rVV10 modes of our DFT code, at constant volume.", "known_error": "They weren't checked against measurements. They leave out anharmonicity, expansion, the glass transition and the configurational entropy.", "heat_capacity_j_per_g_k": {"100 K": 0.2, "150 K": 0.29, "200 K": 0.36, "250 K": 0.412, "300 K": 0.449, "400 K": 0.496, "500 K": 0.523, "600 K": 0.539}, "vibrational_entropy_at_300_k_j_per_k_and_mole_of_atoms": 21.3, "zero_point_energy_mev_per_atom": 64.2}, "vibrations": {"method": "Our sums over the same harmonic r²SCAN+rVV10 modes and Allen–Feldman diffusivities of our DFT code, with the cells pooled. A participation ratio is 1 where all atoms share a mode's energy equally.", "known_error": "They weren't checked against measurements. In four cells of various glasses, VASP's wavenumbers agreed within about 5 cm⁻¹ (root mean square). So small a cell describes the lowest band poorly, and overstates a localised mode's participation ratio.", "columns": ["per cent of the modes", "their mean diffusivity in mm²/s", "per cent of the conductivity at 300 K", "their mean participation ratio at Γ", "per cent of the infrared intensity at Γ, by the Born charges of every cell"], "by_wavenumber_per_cm": {"0 to 50": [1.5, 0.905, 5.8, 0.16, 0.2], "50 to 100": [9.0, 0.451, 17.0, 0.28, 1.1], "100 to 150": [12.4, 0.384, 19.5, 0.32, 2.3], "150 to 200": [9.7, 0.368, 14.3, 0.37, 3.7], "200 to 250": [8.5, 0.32, 10.5, 0.39, 5.3], "250 to 300": [7.3, 0.223, 6.0, 0.36, 5.7], "300 to 350": [6.2, 0.194, 4.2, 0.3, 10.7], "350 to 400": [6.2, 0.209, 4.3, 0.28, 12.9], "400 to 450": [6.1, 0.224, 4.2, 0.25, 12.5], "450 to 500": [6.1, 0.229, 3.9, 0.24, 11.8], "500 to 550": [6.4, 0.232, 3.8, 0.24, 9.3], "550 to 600": [6.0, 0.213, 3.0, 0.23, 7.3], "600 to 650": [5.4, 0.176, 2.0, 0.19, 6.3], "650 to 700": [4.0, 0.141, 1.1, 0.13, 3.6], "700 to 750": [2.8, 0.081, 0.4, 0.08, 2.9], "750 to 800": [1.3, 0.059, 0.1, 0.04, 1.8], "800 to 850": [0.8, 0.056, 0.1, 0.05, 1.9], "850 to 900": [0.3, 0.032, 0.0, 0.02, 0.4], "900 to 950": [0.1, 0.017, 0.0, 0.02, 0.1]}}, "dielectric_response": {"method": "Perturbation theory in r²SCAN+rVV10 by our DFT code, on a shifted 2×2×2 mesh, with the ions' part from the harmonic modes at Γ. One soft mode can dominate that part in a cell, so these are medians over every cell.", "known_error": "These weren't themselves checked against measurements. In 356 oxide cells both constants were a median 2% above those of a method in VASP, whose static constant erred by about 25% against measured oxides. That one was 1.6 to 1.8 times too high for five of nine films with much La or Zr, and only 0.4 to 0.6 of the four highest measured constants, those of Nb₂O₅, SrTa₂O₆, LaLuO₃ and a bismuth borate.", "electronic_dielectric_constant": 4.14, "static_dielectric_constant": 13.9, "mean_born_charges_e": {"Al": 2.8, "O": -2.04, "Sn": 3.93, "Zn": 2.16}}, "run_times": ["r²SCAN+rVV10 relaxation, perturbation theory with a field and Allen–Feldman sums in our DFT code, 6 runs (99 to 101 atoms): 505 to 780 s each on 16 vCPUs (AMD EPYC)."]}